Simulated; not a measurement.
{"material": "Im-3m Fe(111) on Fm-3m LaMg₃(111)", "family": "joints between two conductors", "design": {"substrate": "LaMg3", "film": "Fe", "fit": 1}, "method": "One abrupt interface between two stoichiometric slabs in vacuum, at 0 K, with the film strained to the substrate. Indices are on the axes of each space group's standard setting. Each crystal was relaxed beforehand in r²SCAN+rVV10 in VASP. The learned potential PET-MAD ranked its faces and endings, and with D3 chose the arrangement, and but for magnetic metals and some other magnets set the film's thinning and inner displacements and each slab's far face, which DFT holds as they are. r²SCAN+rVV10 in our DFT code (PAW, 480 eV, dipole correction) relaxed up to 6 Å on each side of the interface, and the same atoms of each slab alone, for up to three pairs of endings. The values are those of the pair with the highest work of separation less the cost of its two cuts, which is the potential's less what the bare slabs gain in DFT.", "check_against_measurements": {"summary": "The works were compared with published values for 30 pairs. The 6 pairs of solid elements, whose values rest on estimated surface energies, were 0.27 J/m² off (root mean square), but the 24 of a metal on a carbide, nitride or boride, mostly measured as liquid drops and then raised by 28% (the median by which the solid metals' calculated surface energies exceed their liquids' measured surface tensions), were 1.3 J/m² too high on average, and their differences hardly beat predicting none (1.15 against 1.26 J/m²). The work functions of 41 faces, nearly all of elements, were 0.31 eV off, and 0.11 eV too low on average. Works between other compounds, and the distance, are unchecked. About a fifth of the library was added after this comparison: most of its magnets, ordered alloys and semimetals, every crystal of over 24 atoms, and those with Pr, Nd or a noble gas.", "properties": {"work of separation": {"bar": "missed, with an error in a change of 1.18 J/m², against a bar of 0.45 and 1.44 for predicting no change", "least_change_taken_as_resolved": "1.45 J/m²"}, "contact potential": {"bar": "missed, with an error in a change of 0.41 eV, against a bar of 0.30 and 0.82 for predicting no change", "least_change_taken_as_resolved": "0.45 eV"}}}, "warnings": ["Nothing tests whether the two crystals would react, or whether this interface could be grown. Other faces, endings or oxygen contents can give very different values."], "caution": "Some of these results are doubtful; see the notes after them.", "substrate": {"formula": "LaMg3", "space_group": "Fm-3m", "lattice_lengths_A": [7.47, 7.47, 7.47], "face": "(111)", "cells_in_the_ending": 1, "outer_planes_before_relaxing": "Mg, La at 1.1 Å, Mg at 2.2 Å", "bare_work_function_eV": 3.54}, "film": {"formula": "Fe", "space_group": "Im-3m", "lattice_lengths_A": [2.855, 2.855, 2.855], "face": "(111)", "cells_in_the_ending": 1, "outer_planes_before_relaxing": "Fe, Fe at 0.8 Å, Fe at 1.6 Å, Fe at 2.5 Å", "note": "The lattice lengths are the unstrained crystal's, and the bare levels the strained film's.", "bare_work_function_eV": 3.83}, "fit": "7 cells of Fe(111) on 4 of LaMg₃(111), with [3-1-2] along [10-1], in 96.6 Å² and 146 atoms; the film is strained by −1.1% and −1.1% in the plane and +1.2% along its normal", "values": {"work_of_separation_J_per_m2": 2.83, "shortest_distance_across_A": 2.61, "contact_potential_eV": 0.29}, "standard_errors": {}, "definitions": {"work_of_separation_J_per_m2": "The energy to part the interface into two relaxed slabs, with the film still strained.", "shortest_distance_across_A": "The shortest distance between an atom of the substrate and one of the film.", "contact_potential_eV": "The film's work function less the substrate's, on the bare faces that join."}, "search": ["the learned potential PET-MAD, with D3's dispersion, relaxed 48 placings of 3 pairs of endings, and has a work of separation of 3.10 J/m² for this one", "LaMg₃ ends, before relaxing and in one cell of its face, in Mg, La at 1.1 Å, Mg at 2.2 Å", "the potential has no spin, and was given Cr in place of Fe", "in the search, ferromagnetic Fe kept its bulk's structure throughout"], "other_endings": ["in the same DFT with LaMg₃ ending in La, Mg at 1.1 Å, Mg at 2.2 Å, which ranks 0.09 J/m² behind: contact potential +1.42 eV and work of separation 2.70 J/m² (its joined cell's furthest atom, of Mg, moved 2.44 Å; less sure, for a rearranged joined cell)", "in the same DFT with LaMg₃ ending in Mg, Mg at 1.1 Å, Mg at 2.2 Å, which ranks 0.30 J/m² behind: contact potential +1.00 eV and work of separation 2.49 J/m² (its joined cell's furthest atom, of Mg, moved 1.16 Å)"], "bonding": "shortest distance across 2.61 Å (Fe–Mg, the film's atom first); contacts within 1.17 times their covalent radii and 0.7 Å of both atoms' shortest: Fe–Mg 26.9 per nm² at 2.61–3.10 Å, Fe–La 16.6 per nm² at 2.75–3.48 Å", "structure": {"cell_A": [[10.564, 0.0, 0.0], [-5.282, 9.148, 0.0], [0.0, 0.0, 38.4]], "symbols": "Mg Mg La Mg Mg Mg La Mg Mg Mg La Mg Mg Mg La Mg Mg Mg La Mg Mg Mg La Mg Mg Mg La Mg Mg Mg La Mg Mg Mg La Mg Mg Mg La Mg Mg Mg La Mg Mg Mg La Mg Fe Fe Fe Fe Fe Fe Fe Fe Fe Fe Fe Fe Fe Fe Fe Fe Fe Fe Fe Fe Fe Fe Fe Fe Fe Fe Fe Fe Fe Fe Fe Fe Fe Fe Fe Fe Fe Fe Fe Fe Fe Fe Fe Fe Fe Fe Fe Fe Fe Fe Fe Fe Fe Fe Fe Fe Fe Fe Fe Fe Fe Fe Fe Fe Fe Fe Fe Fe Fe Fe Fe Fe Fe Fe Fe Fe Fe Fe Fe Fe Fe Fe Fe Fe Fe Fe Fe Fe Fe Fe Fe Fe Fe Fe Fe Fe Fe Fe", "substrate_atoms": 48, "positions_from_the_learned_potential_A": [[0.0, 3.06, 7.48], [0.0, 0.01, 8.04], [2.64, 1.53, 9.21], [0.0, 3.06, 10.44], [0.0, 0.0, 11.41], [2.64, 1.52, 12.5], [0.0, 3.05, 13.58], [5.32, 9.08, 14.71], [2.73, 1.56, 15.55], [0.1, 1.89, 16.86], [4.23, 8.09, 18.41], [1.87, 0.68, 18.78], [-2.64, 7.63, 7.48], [-2.64, 4.58, 8.04], [0.0, 6.11, 9.21], [-2.64, 7.63, 10.44], [-2.64, 4.57, 11.41], [0.0, 6.1, 12.5], [-2.64, 7.62, 13.58], [-2.6, 4.64, 14.7], [-0.02, 6.0, 15.55], [-2.64, 7.61, 16.86], [-1.22, 4.17, 18.41], [-0.33, 7.19, 18.77], [5.28, 3.06, 7.48], [5.28, 0.01, 8.04], [7.92, 1.53, 9.21], [5.28, 3.06, 10.44], [5.28, 0.0, 11.41], [7.92, 1.52, 12.5], [5.28, 3.05, 13.58], [5.2, 0.0, 14.72], [7.93, 1.52, 15.38], [6.24, 3.71, 16.84], [4.92, 1.44, 18.42], [7.93, 1.51, 18.27], [2.64, 7.63, 7.48], [2.64, 4.58, 8.04], [5.28, 6.11, 9.21], [2.64, 7.63, 10.44], [2.64, 4.57, 11.41], [5.28, 6.1, 12.5], [2.64, 7.62, 13.58], [2.64, 4.57, 14.66], [5.21, 6.16, 15.55], [1.6, 8.11, 16.84], [2.64, 4.56, 18.09], [6.4, 5.83, 18.78], [-1.88, 5.44, 30.92], [-2.63, 7.62, 30.09], [6.42, 5.87, 29.25], [-1.88, 5.44, 28.42], [-2.63, 7.62, 27.58], [6.42, 5.87, 26.75], [-1.88, 5.44, 25.92], [-2.63, 7.62, 25.08], [6.42, 5.87, 24.25], [-1.88, 5.44, 23.41], [-2.63, 7.62, 22.58], [6.42, 5.87, 21.74], [-1.88, 5.44, 20.91], [-2.63, 7.62, 20.08], [4.91, 4.13, 30.92], [4.16, 6.31, 30.09], [2.65, 4.57, 29.25], [4.91, 4.13, 28.42], [4.16, 6.31, 27.58], [2.65, 4.57, 26.75], [4.91, 4.13, 25.92], [4.16, 6.31, 25.08], [2.65, 4.57, 24.25], [4.91, 4.13, 23.41], [4.16, 6.31, 22.58], [2.65, 4.57, 21.74], [4.91, 4.13, 20.91], [4.16, 6.31, 20.08], [7.93, 1.52, 30.92], [7.18, 3.7, 30.09], [5.67, 1.95, 29.25], [7.93, 1.52, 28.42], [7.18, 3.7, 27.58], [5.67, 1.95, 26.75], [7.93, 1.52, 25.92], [7.18, 3.7, 25.08], [5.67, 1.95, 24.25], [7.93, 1.52, 23.41], [7.18, 3.7, 22.58], [5.67, 1.95, 21.74], [7.93, 1.52, 20.91], [7.18, 3.7, 20.08], [1.14, 2.82, 30.92], [0.38, 5.0, 30.09], [-1.12, 3.26, 29.25], [1.14, 2.82, 28.42], [0.38, 5.0, 27.58], [-1.12, 3.26, 26.75], [1.14, 2.82, 25.92], [0.38, 5.0, 25.08], [-1.12, 3.26, 24.25], [1.14, 2.82, 23.41], [0.38, 5.0, 22.58], [-1.12, 3.26, 21.74], [1.14, 2.82, 20.91], [0.38, 5.0, 20.08], [4.16, 0.21, 30.92], [3.4, 2.39, 30.09], [1.89, 0.65, 29.25], [4.16, 0.21, 28.42], [3.4, 2.39, 27.58], [1.89, 0.65, 26.75], [4.16, 0.21, 25.92], [3.4, 2.39, 25.08], [1.89, 0.65, 24.25], [4.16, 0.21, 23.41], [3.4, 2.39, 22.58], [1.89, 0.65, 21.74], [4.16, 0.21, 20.91], [3.4, 2.39, 20.08], [1.89, 6.74, 30.92], [1.14, 8.92, 30.09], [-0.37, 7.18, 29.25], [1.89, 6.74, 28.42], [1.14, 8.92, 27.58], [-0.37, 7.18, 26.75], [1.89, 6.74, 25.92], [1.14, 8.92, 25.08], [-0.37, 7.18, 24.25], [1.89, 6.74, 23.41], [1.14, 8.92, 22.58], [-0.37, 7.18, 21.74], [1.89, 6.74, 20.91], [1.14, 8.92, 20.08], [5.67, 8.05, 30.92], [-0.37, 1.08, 30.09], [3.4, 8.49, 29.25], [5.67, 8.05, 28.42], [-0.37, 1.08, 27.58], [3.4, 8.49, 26.75], [5.67, 8.05, 25.92], [-0.37, 1.08, 25.08], [3.4, 8.49, 24.25], [5.67, 8.05, 23.41], [-0.37, 1.08, 22.58], [3.4, 8.49, 21.74], [5.67, 8.05, 20.91], [-0.37, 1.08, 20.08]], "relaxed_positions_A": [[0.0, 3.06, 7.48], [0.0, 0.01, 8.04], [2.64, 1.53, 9.21], [0.0, 3.06, 10.44], [0.0, 0.0, 11.41], [2.64, 1.52, 12.5], [0.0, 3.05, 13.58], [5.3, 9.09, 14.74], [2.72, 1.51, 15.56], [0.17, 1.96, 16.85], [4.34, 8.15, 18.33], [1.85, 0.78, 18.98], [-2.64, 7.63, 7.48], [-2.64, 4.58, 8.04], [0.0, 6.11, 9.21], [-2.64, 7.63, 10.44], [-2.64, 4.57, 11.41], [0.0, 6.1, 12.5], [-2.64, 7.62, 13.58], [-2.59, 4.61, 14.74], [-0.04, 6.03, 15.56], [-2.64, 7.62, 17.01], [-1.33, 4.27, 18.3], [-0.22, 7.15, 18.98], [5.28, 3.06, 7.48], [5.28, 0.01, 8.04], [7.92, 1.53, 9.21], [5.28, 3.06, 10.44], [5.28, 0.0, 11.41], [7.92, 1.52, 12.5], [5.28, 3.05, 13.58], [5.23, 0.01, 14.73], [7.92, 1.53, 15.49], [6.14, 3.74, 16.85], [4.9, 1.28, 18.3], [7.93, 1.52, 18.38], [2.64, 7.63, 7.48], [2.64, 4.58, 8.04], [5.28, 6.11, 9.21], [2.64, 7.63, 10.44], [2.64, 4.57, 11.41], [5.28, 6.1, 12.5], [2.64, 7.62, 13.58], [2.65, 4.57, 14.83], [5.24, 6.18, 15.56], [1.63, 8.01, 16.84], [2.64, 4.56, 18.3], [6.33, 5.77, 18.98], [-1.88, 5.43, 30.89], [-2.63, 7.61, 30.05], [6.42, 5.87, 29.22], [-1.88, 5.43, 28.38], [-2.63, 7.61, 27.55], [6.42, 5.87, 26.72], [-1.88, 5.43, 25.88], [-2.63, 7.61, 25.07], [6.42, 5.88, 24.23], [-1.9, 5.44, 23.39], [-2.63, 7.62, 22.54], [6.4, 5.88, 21.7], [-1.94, 5.44, 20.87], [-2.63, 7.61, 20.11], [4.91, 4.13, 30.89], [4.16, 6.3, 30.05], [2.65, 4.56, 29.22], [4.91, 4.13, 28.38], [4.16, 6.3, 27.55], [2.65, 4.56, 26.72], [4.91, 4.13, 25.88], [4.16, 6.31, 25.09], [2.65, 4.56, 24.24], [4.91, 4.13, 23.41], [4.16, 6.32, 22.62], [2.65, 4.57, 21.68], [4.91, 4.13, 20.9], [4.13, 6.29, 20.33], [7.93, 1.51, 30.89], [7.18, 3.69, 30.05], [5.67, 1.95, 29.22], [7.93, 1.51, 28.38], [7.18, 3.69, 27.55], [5.67, 1.95, 26.72], [7.93, 1.51, 25.88], [7.17, 3.69, 25.07], [5.67, 1.94, 24.23], [7.93, 1.51, 23.42], [7.16, 3.69, 22.57], [5.65, 1.92, 21.65], [7.93, 1.52, 20.99], [7.07, 3.53, 20.13], [1.14, 2.82, 30.89], [0.39, 5.0, 30.05], [-1.12, 3.25, 29.22], [1.14, 2.82, 28.38], [0.39, 5.0, 27.55], [-1.12, 3.25, 26.72], [1.14, 2.82, 25.88], [0.38, 5.0, 25.09], [-1.13, 3.26, 24.23], [1.14, 2.82, 23.41], [0.38, 5.0, 22.62], [-1.14, 3.29, 21.66], [1.14, 2.83, 20.9], [0.42, 4.98, 20.33], [4.16, 0.2, 30.89], [3.4, 2.38, 30.05], [1.89, 0.64, 29.22], [4.16, 0.2, 28.38], [3.4, 2.38, 27.55], [1.89, 0.64, 26.72], [4.16, 0.2, 25.88], [3.41, 2.38, 25.08], [1.9, 0.64, 24.23], [4.17, 0.19, 23.39], [3.41, 2.38, 22.62], [1.91, 0.66, 21.7], [4.18, 0.15, 20.87], [3.4, 2.43, 20.33], [1.89, 6.74, 30.89], [1.14, 8.92, 30.05], [-0.37, 7.17, 29.22], [1.89, 6.74, 28.38], [1.14, 8.92, 27.55], [-0.37, 7.17, 26.72], [1.89, 6.74, 25.88], [1.14, 8.92, 25.07], [-0.37, 7.17, 24.23], [1.9, 6.75, 23.41], [1.16, 8.91, 22.57], [-0.36, 7.16, 21.69], [1.9, 6.74, 20.9], [1.33, 8.92, 20.14], [5.67, 8.05, 30.89], [-0.37, 1.08, 30.05], [3.4, 8.48, 29.22], [5.67, 8.05, 28.38], [-0.37, 1.08, 27.55], [3.4, 8.48, 26.72], [5.67, 8.05, 25.88], [-0.37, 1.08, 25.07], [3.41, 8.49, 24.23], [5.68, 8.07, 23.39], [-0.37, 1.1, 22.57], [3.44, 8.49, 21.66], [5.71, 8.11, 20.87], [-0.45, 1.26, 20.13]], "largest_force_eV_per_A": 0.139}, "notes_on_the_results": {"warnings": ["The joined cell has rearranged, moving an atom of La in LaMg₃ by 1.4 Å, and another search could end elsewhere.", "Alone, the slab of LaMg₃ has rearranged, moving an atom of Mg by 3.0 Å. Its bare levels are that slab's, and the work is measured against it.", "Relaxation hadn't settled in the joined cell (0.14 eV/Å)."]}, "run_times": ["structure search with the learned potential PET-MAD and D3 (146 atoms): 298 s on 16 vCPUs (AMD EPYC).", "r²SCAN+rVV10 relaxation of a slab in our DFT code, 13 runs (48 to 146 atoms): 43 to 7,431 s each on 16 vCPUs (AMD EPYC, Intel Xeon).", "r²SCAN+rVV10 single point of a slab in our DFT code, 4 runs (98 to 146 atoms): 909 to 2,446 s each on 60 vCPUs (AMD EPYC, Intel Xeon).", "r²SCAN+rVV10 single point of a slab in our DFT code, 3 runs (48 atoms): 69 to 119 s each on 16 vCPUs (AMD EPYC, Intel Xeon).", "r²SCAN+rVV10 single point of a slab in our DFT code, with no result as it stopped with an error, 2 runs: 313 to 332 s each on 16 vCPUs (AMD EPYC)."]}